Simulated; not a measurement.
{"formula": "Cs2NaCuCl6", "space_group": "Fm-3m", "property": "electric field gradients and quadrupole couplings", "method": {"name": "r²SCAN+rVV10", "program": "dft", "known_error": "In our tests on 74 crystals, none a known magnet or with a U, 83 quadrupole couplings lay typically 10% from the measured ones, but small ones can be far off, and in four salts with nearly degenerate d orbitals Fe's Mössbauer splittings were mostly 1.6 to 3 times too large."}, "notes": ["The gradients are for atoms at rest. Vzz is the tensor's principal value of largest size. A coupling is the size of eQVzz/h, for the isotope's tabulated quadrupole moment Q (Stone, IAEA, INDC(NDS)-0833, 2021).", "The gradients are those of the magnetic state, whose order, uneven filling of the orbitals or slight distortion can give a site a gradient or an asymmetry that the structure's symmetry forbids. Where it makes a site's atoms differ, the largest is given. An NQR line leaves out the hyperfine field of that order, which would split it.", "The remaining notes are on the crystal's structure and ground state.", "Without a U, the gap in r²SCAN+rVV10 of a compound with moments on an open d shell can be several times too narrow.", "r²SCAN+rVV10 can choose the wrong magnetic order, or give one to a crystal that really has none."], "values": {"sites": {"Cs": {"Vzz_1e21_V_per_m2": -0.013, "asymmetry": 0.0, "isotope": "133Cs", "quadrupole_coupling_size_MHz": 0.0011, "highest_NQR_line_MHz": 0.0002}, "Na": {"Vzz_1e21_V_per_m2": 0.0}, "Cu": {"Vzz_1e21_V_per_m2": 0.02, "asymmetry": 0.0, "isotope": "63Cu", "quadrupole_coupling_size_MHz": 0.105, "highest_NQR_line_MHz": 0.053}, "Cl": {"Vzz_1e21_V_per_m2": 18.4, "asymmetry": 0.0, "Vzz_axis": "along ⟨100⟩ (towards a neighbouring Cu)", "isotope": "35Cl", "quadrupole_coupling_size_MHz": 36.3, "highest_NQR_line_MHz": 18.1}}}, "structure": {"cell": {"a": 10.193}, "sites": [["Cs", "8c", 0.25, 0.25, 0.25], ["Na", "4a", 0, 0, 0], ["Cu", "4b", 0.5, 0.5, 0.5], ["Cl", "24e", 0.2689, 0, 0]], "relaxed_in": "r²SCAN+rVV10", "starting_structure": "a calculated one from the Alexandria database"}, "ground_state": {"method": "r²SCAN+rVV10", "program": "dft", "energy_above_hull_meV_per_atom": 12, "magnetic_order": "antiferromagnetic"}, "notes_on_the_results": {"notes": ["Among the atoms of Cl, Vzz lies along 3 different directions.", "By Löwdin's projections, Cl's p orbital along the axis of Vzz holds 1.67 electrons, and the two across it 1.90 each on average. These counts move charge from anions to cations, so they compare only between sites with like neighbours, and to about 0.03 electron. In our tests such counts followed large changes of a gradient, but not always those of about 10%."]}, "run_times": {"this_property": ["r²SCAN+rVV10 single point with electric field gradients (20 atoms, 108 k-points, spin-polarised): 30 s on 16 vCPUs (Intel Xeon).", "r²SCAN+rVV10 single point (20 atoms, 108 k-points, spin-polarised): 32 s on 16 vCPUs (Intel Xeon).", "Together these used 17 vCPU-minutes."]}}